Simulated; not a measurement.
{"formula": "Cu2CdSnS4", "space_group": "I-42m", "property": "band gap under pressure", "method": {"name": "r²SCAN, from cells of slightly less and more volume with the shape and atoms relaxed, at 0 K", "program": "dft", "known_error": "In our tests of r²SCAN on nine mostly stiff crystals without moments, the gap's dE/d ln V was on average 1.0 eV from the measured one and its dE/dP 7 meV per GPa, though a soft crystal's error per GPa can be many times that."}, "notes": ["The remaining notes are on the crystal's structure and ground state.", "The ground state's two gaps alone don't show whether spin–orbit coupling has inverted the bands.", "r²SCAN puts Cu's and Ag's filled d levels too high, so such a compound's gap is typically 0.6 to 1.1 eV too narrow, and can close."], "caution": "Some of these results are doubtful; see the notes after them.", "values": {"gap_slope_with_pressure_meV_per_GPa": 33.3, "gap_slope_with_log_volume_eV": -2.4, "least_direct_gap_slope_with_log_volume_eV": -2.4, "hydrostatic_bulk_modulus_GPa": 72.0}, "structure": {"cell": {"a": 5.583, "c": 10.879}, "sites": [["Cu", "4d", 0, 0.5, 0.25], ["Cd", "2a", 0, 0, 0], ["Sn", "2b", 0, 0, 0.5], ["S", "8i", 0.2415, 0.2415, 0.3603]], "relaxed_in": "r²SCAN", "starting_structure": "a calculated one from the Materials Project"}, "ground_state": {"method": "r²SCAN", "program": "dft", "energy_above_hull_meV_per_atom": 6, "band_gap_eV": 0.29, "band_gap_with_spin_orbit_eV": 0.26, "magnetic_order": "none"}, "notes_on_the_results": {"notes": ["With 1% less and more volume (steps of 0.01 in ln V), and the shape and atoms relaxed, the pressure changes by +0.74 and −0.70 GPa, which is a bulk modulus of 72.0 GPa. Each 1% of volume changes a by 0.32% and c by 0.36%.", "The r²SCAN gap changes by +23 meV when squeezed and by −24 meV when stretched, so dE/d ln V is −2.40 eV and dE/dP is 33.3 meV per GPa.", "The gap stays direct, so the least direct gap has nearly the same slope.", "Spin–orbit coupling may invert the bands, and these values, which leave it out, could then be far off."]}, "run_times": {"this_property": ["r²SCAN relaxation in a fixed cell, 5 runs (8 atoms, 245 k-points): from 16 s (1 step) to 28 s (3 steps) on 4 vCPUs (AMD EPYC), summing to 1.8 min.", "r²SCAN single point with band energies, 3 runs (8 atoms, 147 k-points, bands at 90 k-points): 16 to 19 s each on 4 vCPUs (AMD EPYC), summing to 51 s.", "Together these used 11 vCPU-minutes."]}}